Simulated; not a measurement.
{"formula": "Sb", "space_group": "R-3m", "property": "dilute substitutional solute", "of": {"solute": "Si"}, "method": {"name": "r²SCAN+rVV10 supercell, relaxed in a fixed cell and corrected for its strain", "program": "dft", "known_error": "In pure non-magnetic metals, plain r²SCAN missed 22 measured heats of solution by 0.13 eV on average and up to 0.5, 32 changes of volume by 0.6 Å³ and up to 3.8, with transition metals' the worst, and 18 bindings with a vacancy by 0.07 eV and up to 0.2, and all three heats at saturation were 0.3 to 0.7 eV too high."}, "notes": ["One atom of Si took the place of one of Sb in a supercell of 50 atoms that repeats every 11.3 Å, and the atoms were relaxed in the fixed cell.", "No site between the atoms was calculated. Each relaxation kept its starting symmetry, so a lower form with less would have been missed. Zero-point motion and the entropy of vibrations are left out.", "The values leave out spin–orbit coupling."], "values": {"replaces": "Sb", "heat_of_solution_from_its_element_eV": 0.69, "heat_of_solution_at_saturation_eV": 0.69, "change_of_volume_Å3_per_solute_atom": -14.6}, "structure": {"cell": {"a": 4.327, "c": 11.343}, "sites": [["Sb", "6c", 0, 0, 0.2332]], "relaxed_in": "r²SCAN+rVV10", "starting_structure": "a measured one from the Crystallography Open Database"}, "ground_state": {"method": "r²SCAN+rVV10", "program": "dft", "energy_above_hull_meV_per_atom": 0, "magnetic_order": "none"}, "notes_on_the_results": {"notes": ["Its heat of solution is 0.69 eV, counted from Si (space group Fd-3m). None of the compounds of Si that were calculated would form first, so the heat at saturation is the same. The higher that is, the less dissolves.", "Relaxing moves the nearest atoms: 6 Sb by 0.10 to 0.23 Å inwards. By the cell's stress and the host's bulk modulus, each atom of Si would shrink the crystal by 14.6 Å³, or 48% of a mean atom's volume. For the fixed cell's strain, 0.02 eV has been taken off its energy there. No moment was put on the solute."]}, "run_times": {"this_property": ["Choice of a supercell: 4 s on 16 vCPUs (Intel Xeon).", "r²SCAN+rVV10 single point, 3 runs (2 atoms, 3,125 k-points): 6 to 8 s each on 4 vCPUs (Intel Xeon), summing to 21 s.", "r²SCAN+rVV10 single point (50 atoms, 5×5×5 k-mesh): 74 s on 16 vCPUs (AMD EPYC).", "r²SCAN+rVV10 relaxation in a fixed cell, 2 runs (50 atoms, 3×3×3 k-mesh): 65 s (6 steps) and 90 s (5 steps) on 16 vCPUs (AMD EPYC).", "Together these used 64 vCPU-minutes.", "Its runs, timed or not, include those on the perfect crystal, but not any shared ones behind its elements' energies and its competing phases."]}}